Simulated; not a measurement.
{"formula": "Ag2VO2(AsO4)", "space_group": "P-1", "property": "electronic permittivity and Born charges", "method": {"name": "HSE06 perturbation theory, with the ions held, on the structure from r²SCAN", "program": "dft", "known_error": "In our tests of HSE06 on 19 crystals without moments, the electronic permittivity was typically 2% from the measured one, and at worst 35% too low."}, "notes": ["The indices and the reflectance, at normal incidence, hold well below the gap and above the vibrations, and the polarisability is by Clausius and Mossotti's relation. A single permittivity is a mean over directions, and the single index and the reflectance follow from the mean electronic permittivity. The principal indices are listed lowest first, and the birefringence is their spread.", "Tensors have x along a and y in the plane of a and b, and a Born tensor is that of the atom at its site's listed position, with a row for each direction of the field. An element's sites are numbered in the structure's order.", "The structure's stability wasn't tested in HSE06.", "The remaining notes are on the crystal's structure and ground state.", "r²SCAN puts Cu's and Ag's filled d levels too high, so such a compound's gap is typically 0.8 to 1.5 eV too narrow, and can close."], "caution": "The crystal's structure or ground state is in some doubt; see the notes after the results.", "values": {"electronic_permittivity": 4.17, "refractive_index": 2.04, "principal_refractive_indices": [1.965, 2.045, 2.117], "birefringence": 0.151, "reflectance_below_the_gap": 0.118, "electronic_polarisability_Å3_per_formula_unit": 16.0, "electronic_permittivity_tensor": [[4.17, -0.05, -0.01], [-0.05, 3.88, -0.09], [-0.01, -0.09, 4.47]], "born_charges_e": [{"site": "Ag1", "mean": 1.32, "tensor": [[1.26, 0.29, 0.09], [0.29, 1.58, 0.14], [-0.13, 0.1, 1.13]]}, {"site": "Ag2", "mean": 1.32, "tensor": [[1.3, -0.22, -0.14], [-0.28, 1.47, 0], [0.04, 0.01, 1.21]]}, {"site": "V", "mean": 4.7, "tensor": [[5.31, -0.06, -0.19], [-0.02, 2.98, -0.07], [0.08, -0.29, 5.81]]}, {"site": "As", "mean": 4.03, "tensor": [[4.76, 0.19, 0.33], [0.02, 3.15, -0.67], [0.09, 0.05, 4.16]]}, {"site": "O1", "mean": -1.97, "tensor": [[-1.07, 0, 0.04], [0, -1.4, 0.28], [-0.09, 0.73, -3.44]]}, {"site": "O2", "mean": -2.04, "tensor": [[-3.64, 0.27, 0.4], [0.16, -1.35, 0.02], [0.76, 0, -1.14]]}, {"site": "O3", "mean": -1.5, "tensor": [[-0.93, 0.02, 0.07], [0.08, -1.42, -0.79], [0.15, -1.25, -2.15]]}, {"site": "O4", "mean": -2.0, "tensor": [[-1.36, -0.09, -0.09], [-0.08, -1.65, 0.65], [-0.06, 0.4, -3.0]]}, {"site": "O5", "mean": -1.76, "tensor": [[-1.69, -0.09, -0.05], [-0.02, -2.12, 0.52], [-0.12, 0.42, -1.45]]}, {"site": "O6", "mean": -2.1, "tensor": [[-3.93, -0.3, -0.47], [-0.17, -1.23, -0.08], [-0.71, -0.17, -1.13]]}]}, "structure": {"cell": {"a": 6.424, "b": 6.376, "c": 7.098, "alpha": 92.69, "beta": 115.85, "gamma": 89.47}, "sites": [["Ag", "2i", 0.1098, 0.3851, 0.2106], ["Ag", "2i", 0.3136, 0.5956, 0.6514], ["V", "2i", 0.1196, 0.08, 0.7296], ["As", "2i", 0.3461, 0.8504, 0.1906], ["O", "2i", 0.0022, 0.7952, 0.4999], ["O", "2i", 0.1653, 0.9966, 0.2579], ["O", "2i", 0.2103, 0.2685, 0.9083], ["O", "2i", 0.2259, 0.8114, 0.926], ["O", "2i", 0.3963, 0.6191, 0.3075], ["O", "2i", 0.4075, 0.0053, 0.7201]], "relaxed_in": "r²SCAN", "starting_structure": "a calculated one from the Materials Project"}, "ground_state": {"method": "r²SCAN", "program": "dft", "energy_above_hull_meV_per_atom": 1, "magnetic_order": "none"}, "notes_on_the_results": {"notes": ["The remaining notes are on the crystal's structure and ground state.", "The crystal's relaxation moved far from the starting structure."]}, "run_times": {"this_property": ["HSE06 single point (20 atoms, 3×3×3 k-mesh): 35 s on 16 vCPUs (AMD EPYC).", "HSE06 DFPT permittivity and Born charges with their ground state (20 atoms, 3×3×3 k-mesh): 11 min on 16 vCPUs (AMD EPYC).", "Together these used 3.2 vCPU-hours."]}}